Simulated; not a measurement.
{"formula": "MgS", "space_group": "F-43m", "property": "point defect", "of": {"defect": "Al on Mg's site"}, "method": {"name": "HSE06 supercell at one k-point, with the atoms held where r²SCAN left them after a search in PBEsol, and corrected for its size", "program": "VASP 6.6.1, with our DFT code for the band gap and the permittivities, and pydefect 0.10.1 for the correction", "known_error": "Twenty donors' levels were 0.13 eV from measured ones on average, but the eight deeper than 0.1 eV were 0.3 off and the worst 1.2."}, "notes": ["Charges from +1 to −1 were calculated, in a supercell of 54 atoms whose images lie 12.0 Å apart. There, at one mean-value k-point, away from Γ, VASP relaxed eleven defect structures with PBEsol, and then, with r²SCAN, the best at each charge that the defect held. A relaxation stops, often at its first step in the second functional, once it is predicted to gain under 4 meV more in the first or 8 meV in the second, and that gain is counted. One that runs out of steps may have up to 50 meV left. The size correction (after Kumagai and Oba) uses a static permittivity of 6.2.", "Only the nearest neighbours are listed, so longer bonds may be left out.", "The remaining notes are on the crystal's structure and ground state.", "The gap in r²SCAN is typically 20 to 30% too narrow, by our tests."], "caution": "Some of these results are doubtful; see the notes after them.", "structure": {"cell": {"a": 5.663}, "sites": [["Mg", "4a", 0, 0, 0], ["S", "4c", 0.25, 0.25, 0.25]], "relaxed_in": "r²SCAN", "starting_structure": "a calculated one from the Open Quantum Materials Database"}, "values": {"host_band_gap_eV": 4.53, "stable_charges": null, "transition_levels": [{"charges": "+1/-1", "above_valence_band_eV": null, "below_conduction_band_eV": null}]}, "ground_state": {"method": "r²SCAN", "program": "our DFT code", "energy_above_hull_meV_per_atom": 31, "magnetic_order": "none"}, "notes_on_the_results": {"notes": ["VASP then ran HSE06 on three of the defect's structures and on the perfect cell, with the atoms held. Those are the states that were stable in r²SCAN or might become so, and the hybrid hasn't tested any other charge. The valence-band top is the perfect cell's highest level, moved by r²SCAN's step from its k-point to the true top, and the gap of 4.5 eV is HSE06's by our DFT code.", "As the Fermi level rises through the gap, the defect's charge seems to go from +1 to −1. (+1/−1) isn't settled: at a charge of 0, the study in r²SCAN, with self-interaction taken out, traps its electron, and the hybrid binds it less than that study does, and by under 0.6 eV if at all, on a structure from that study. Whatever that state's energy, the charges +1 and −1 cross 4.29 eV above the valence-band top and 0.23 eV below the conduction-band bottom, so the donor level is at least that deep. The charge of −1 may not be stable at all, since the state at a charge of 0 may lie lower.", "Counting from the valence-band top, the study from r²SCAN's energies, in the same gap, has (+1/0) at 3.95 eV. That study's energy at a charge of 0 isn't plain r²SCAN's, whose self-interaction tends to spread a carrier. The trapped electron's energy is taken from its orbital, as calculated in the same structure without that carrier. Not all of that study's levels are settled.", "At a charge of +1, it has 4 S at 2.30 Å, where Mg had 4 S at 2.45 Å. At a charge of −1, it has 3 S at 2.37 Å and 2 Mg at 2.88 Å, where Mg had 4 S at 2.45 Å (of which 1 S is now 3.77 Å away), and lies 1.3 Å off the site.", "With self-interaction taken out, the study in r²SCAN traps an electron 0.58 eV from the conduction-band bottom, at a charge of 0. Methods can differ by half an eV or more on such a carrier, even on one structure.", "These further numbers aren't settled. A state at a charge of 0 isn't counted, since a carrier is bound less than in r²SCAN with its self-interaction taken out. If it is counted, then by HSE06's own states, at +1, 0 and −1, the metastable (+1/0) lies 0.03 eV below the conduction-band bottom.", "No starting structure put a second electron into the first one's distortion, so a state with two may lie lower than any here, which would deepen its level or add one.", "HSE06 often makes so wide a gap too narrow, by a few tenths of an eV or, in the widest, by over 2 eV, so levels may lie further from one edge or both than is given, and one just inside the true gap may be missed.", "The remaining notes are on the crystal's structure and ground state.", "The crystal lies 31 meV per atom above another structure of this formula, a measured one (COD 9008672) in space group Fm-3m."]}, "run_times": {"this_property": ["Our DFT code, r²SCAN single point (2 atoms, 6×6×6 k-mesh): 3 s on 4 vCPUs (Intel Xeon Platinum 8488C).", "Our DFT code, HSE06 single point with band energies (2 atoms, 5×5×5 k-mesh, bands at 2 k-points): 6 s on 16 vCPUs (AMD EPYC).", "Our DFT code, r²SCAN single point with band energies (2 atoms, 7×7×7 k-mesh, bands at 4 k-points): 3 s on 4 vCPUs (AMD EPYC 9R45).", "Our DFT code, r²SCAN DFPT Γ-point phonons, permittivity and Born charges with their ground state (2 atoms, 6×6×6 k-mesh, further k-points of its own for the field's response): 6 s on 4 vCPUs (Intel Xeon 6975P-C).", "pydefect, finite-size charge corrections, 17 runs: 2 to 4 s each on 4 vCPUs (AMD EPYC), summing to 38 s.", "Its runs, timed or not, include those on the perfect crystal, and the semilocal search for the defect's structures."]}}